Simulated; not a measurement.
{"formula": "Mn4Al11", "space_group": "P-1", "property": "magnetocrystalline anisotropy and orbital moments", "method": {"name": "r²SCAN with spin–orbit coupling, in the projected form, by second variation, summed by tetrahedra, without the spins' canting", "program": "dft", "known_error": "On 20 ferromagnetic metals in our tests, given their measured structures and orders, it had the measured easy direction for 16 and the anisotropy constant within a factor of two for 10, but another order can reverse its sign. r²SCAN has no unique form for spins that can tilt. On 60 random magnets with small cells, in the DFT code but with smearing, older PAW data and coarser k-meshes, the spin–orbit part in its multicollinear form, which we trust less, differed from the projected form's by a median of 21%, and had the other sign for 6."}, "notes": ["These values belong to the calculated collinear order, which may well not be the real one, and another order would have others.", "The anisotropy is for 0 K, and includes the dipolar energy. We haven't tested the orbital moments against measurements.", "The remaining notes are on the crystal's structure and ground state.", "r²SCAN can give a metal moments that are too large, or that the real one lacks, and can choose the wrong order."], "values": {"anisotropy_constant_MJ_per_m3": 0.12, "anisotropy_energy_meV_per_magnetic_atom": 0.04, "easy_axis": "[1 0.11 0.35]", "hard_axis": "[1 −0.34 −0.73]", "direction_is_clear_of_the_k_point_error": true, "spin_magnetisation_T": 0.12, "orbital_moments_μB": {"spins along [1 0.11 0.35]": {"Mn1": 0.022, "Mn2": 0.018}, "spins along [−0.13 1 −0.27]": {"Mn1": 0.019, "Mn2": 0.017}}}, "structure": {"cell": {"a": 5.006, "b": 5.099, "c": 8.804, "alpha": 74.71, "beta": 87.98, "gamma": 79.9}, "sites": [["Mn", "2i", 0.3235, 0.8636, 0.5968], ["Mn", "2i", 0.3372, 0.6108, 0.1287], ["Al", "1a", 0, 0, 0], ["Al", "2i", 0.0659, 0.8442, 0.3179], ["Al", "2i", 0.154, 0.541, 0.8735], ["Al", "2i", 0.1602, 0.3003, 0.3778], ["Al", "2i", 0.4142, 0.3419, 0.6314], ["Al", "2i", 0.4764, 0.1054, 0.1274]], "relaxed_in": "r²SCAN", "starting_structure": "a measured one from the Crystallography Open Database"}, "ground_state": {"method": "r²SCAN", "program": "dft", "energy_above_hull_meV_per_atom": 9, "magnetic_order": "ferrimagnetic"}, "notes_on_the_results": {"notes": ["In the calculated order, spins are parallel out to 3.08 Å, and opposed in all of the Mn1–Mn2 pairs at 3.22 Å and in none of the Mn1–Mn1 pairs at 3.59 Å. An element's sites are numbered as they come in the structure. The real crystal's pattern can be another.", "Spin–orbit coupling is added to the collinear state by second variation. In r²SCAN the spin moments within atomic spheres are Mn1 2.63, Mn2 −1.68, Al1 0.06, Al3 0.03, Al5 −0.03 μB.", "The easiest direction is [1 0.11 0.35]. Spins along [−0.13 1 −0.27] cost 0.0396 meV per magnetic atom more, and along [1 −0.34 −0.73], the hardest, 0.0715. The barrier between the first two is K = 0.119 MJ/m³, to within about 0.003 from the k-points and how they are summed.", "In meV per magnetic atom, the energy along [−0.13 1 −0.27] less that along [1 0.11 0.35] is made of +0.0374 from spin–orbit coupling in second variation with smearing, +0.0007 from removing the smearing and +0.0015 from the dipolar fields between the atoms (without a sample's shape). Half the change in each element's spin–orbit energy is Mn +0.0385, Al −0.0015. That splits what two elements cause together equally between them, and would add up to the first part if second order were exact.", "Orbital moments are means over a site's atoms, projected on orthogonalised (Löwdin) atomic orbitals, in second variation, and positive where parallel to the atom's spin.", "The anisotropy field 2|K|/M would be 2.53 T and the hardness 3.28, but no field, magnetic hardness or energy product is given as a value where μ₀M is under 0.2 T.", "The dipolar part is summed over the spin density of the run without spin–orbit coupling. It leaves out each atom's field on itself, taking an atom to be all the points that lie nearest to it. With touching spheres as the atoms, it would be +0.0017 meV per magnetic atom, in place of +0.0015.", "In its projected form, r²SCAN sees the spin density only along the direction that is being tested, so a tilt of the spins away from that direction has no exchange field. Symmetry lets the spins cant when they lie along some of these directions. The projected form leaves out the energy of that canting, which can exceed the whole anisotropy, and reverse its sign.", "The finest k-mesh has 1,792 points. The directions' energies are summed on it by tetrahedra, which have no smearing but converge more slowly with the k-mesh. The density, the spin and orbital moments and the elements' shares have a Gaussian smearing of 0.1 eV. The PAW data and the cutoff, of 528 eV, are the defaults of the DFT code."]}, "run_times": {"this_property": ["r²SCAN single point (15 atoms, 224 k-points, spin-polarised): 30 s on 8 vCPUs (Intel Xeon).", "NumPy and SciPy, dipolar sum over the spin density: 5 s on 8 vCPUs (Intel Xeon).", "r²SCAN single point with force-theorem magnetic anisotropy, continued from the converged state (15 atoms, 224 k-points, 1,792-point k-mesh for the non-self-consistent bands, spin-polarised): 5.1 min on 8 vCPUs (Intel Xeon).", "Together these used 45 vCPU-minutes."]}}